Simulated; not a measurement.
{"formula": "Cs2Li2SnI6", "space_group": "C2/m", "property": "Bader charges", "method": {"name": "r²SCAN+rVV10, with Bader's analysis of the density", "program": "our DFT code", "known_error": "In our tests on over 100 crystals, our DFT code's and VASP's mean charges of an element differed by 0.01 e in the median, and by about 0.3 e at most, in perchlorates, where our DFT code's match a calculation with all the electrons."}, "notes": ["A Bader charge is not an oxidation state: in a salt it's usually smaller, and in an alloy it also counts how the atoms share the space.", "Our own script averages the atoms' charges, and gives any maximum of the density on a bond between two like atoms of a non-metal or metalloid to those atoms.", "The values leave out spin–orbit coupling.", "The remaining notes are on the crystal's structure and ground state.", "The gap of a halide in r²SCAN+rVV10 is typically 25 to 35% too narrow, by our tests.", "With spin–orbit coupling a gap in r²SCAN+rVV10 is usually too narrow, so it needn't be nearer the real one than the gap without."], "structure": {"cell": {"a": 14.824, "b": 8.515, "c": 8.701, "beta": 117.97}, "sites": [["Cs", "4i", 0.2219, 0, 0.6951], ["Li", "4i", 0.4359, 0, 0.2529], ["Sn", "2a", 0, 0, 0], ["I", "4i", 0.2396, 0, 0.1505], ["I", "8j", 0.0464, 0.2477, 0.2981]], "relaxed_in": "r²SCAN+rVV10", "starting_structure": "a calculated one from the Alexandria database"}, "values": {"mean_charges_e": {"Cs": 0.85, "Li": 0.89, "Sn": 1.02, "I": -0.75}, "mean_basin_volumes_Å3": {"Cs": 43.6, "Li": 4.4, "Sn": 25.1, "I": 59.3}}, "ground_state": {"method": "r²SCAN+rVV10", "program": "our DFT code", "energy_above_hull_meV_per_atom": 75, "magnetic_order": "none"}, "run_times": {"this_property": ["Our DFT code, r²SCAN+rVV10 single point with Bader charges (11 atoms, 96 k-points): 18 s on 16 vCPUs (Intel Xeon)."]}}